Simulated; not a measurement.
{"series": "Ions by the loss of Cl from MCl3(NC4H8), in the gas", "what_changes": "the central atom, M", "about": "These values are gathered from the members' own records, and the series may have further members that aren't given here. A pair of members is compared in the methods that have both. The methods disagree on it if two put it in opposite orders, each by more than any stated margin, and it's otherwise too close to tell if one is within that margin. Signs are counted likewise. A percentage is null where the mean size is within the margin. Agreement between methods doesn't show that they're right.", "quantities": [{"quantity": "the threshold at 0 K of dissociative attachment, with the electron on what is lost, in eV", "methods_and_checks": ["A threshold is the least energy that an electron has to bring for the parts at rest, with no barrier or resonance calculated, and a negative one means that the step gives out energy. Single points in PySCF, in a triple-zeta basis with diffuse functions (quadruple zeta for CCSD(T)), on ωB97X-D3(BJ) structures, with a shared spin–orbit shift and, unless the value is vertical, zero-point energy. A member may never have been made. Each ion has the lowest form that any start reached. Other isomers weren't searched for, and may lie lower. Thresholds of attachment aren't checked against measurements."], "members": [{"member": "e⁻ + TiCl3(NC4H8) → TiCl2(NC4H8) + Cl⁻", "ωB97M-V": 0.4, "PBE0-D3(BJ)": 0.6, "r²SCAN-D4": 0.86, "B2GP-PLYP-D3(BJ)": 0.88}, {"member": "e⁻ + ZrCl3(NC4H8) → ZrCl2(NC4H8) + Cl⁻", "ωB97M-V": 1.43, "PBE0-D3(BJ)": 1.46, "r²SCAN-D4": 1.46, "B2GP-PLYP-D3(BJ)": 1.57}, {"member": "e⁻ + HfCl3(NC4H8) → HfCl2(NC4H8) + Cl⁻", "ωB97M-V": 1.75, "PBE0-D3(BJ)": 1.74, "r²SCAN-D4": 1.73, "B2GP-PLYP-D3(BJ)": 1.85}, {"member": "e⁻ + GeCl3(NC4H8) → GeCl2(NC4H8) + Cl⁻", "ωB97M-V": 0.24, "PBE0-D3(BJ)": 0.2, "r²SCAN-D4": 0.09, "B2GP-PLYP-D3(BJ)": 0.28}, {"member": "e⁻ + SnCl3(NC4H8) → SnCl2(NC4H8) + Cl⁻", "ωB97M-V": -0.42, "PBE0-D3(BJ)": -0.45, "r²SCAN-D4": -0.59, "B2GP-PLYP-D3(BJ)": -0.39}], "agreement": {"margin": 0.05, "all methods": {"on_each_member's_sign": {"agree": 5, "disagree": 0}, "on_each_pair's_order": {"agree": 10, "disagree": 0}}, "PBE0-D3(BJ) against ωB97M-V": {"on_each_member's_sign": {"agree": 5, "disagree": 0}, "on_each_pair's_order": {"agree": 10, "disagree": 0}, "mean_difference": 0.03, "mean_absolute_difference_as_percent_of_the_mean_size": 7.3, "mean_absolute_difference_in_changes_between_members_as_percent_of_their_mean_size": 9.8}, "r²SCAN-D4 against ωB97M-V": {"on_each_member's_sign": {"agree": 5, "disagree": 0}, "on_each_pair's_order": {"agree": 10, "disagree": 0}, "mean_difference": 0.03, "mean_absolute_difference_as_percent_of_the_mean_size": 19.6, "mean_absolute_difference_in_changes_between_members_as_percent_of_their_mean_size": 26.0}, "B2GP-PLYP-D3(BJ) against ωB97M-V": {"on_each_member's_sign": {"agree": 5, "disagree": 0}, "on_each_pair's_order": {"agree": 10, "disagree": 0}, "mean_difference": 0.158, "mean_absolute_difference_as_percent_of_the_mean_size": 18.6, "mean_absolute_difference_in_changes_between_members_as_percent_of_their_mean_size": 18.1}}}, {"quantity": "the threshold at 0 K of dissociative ionisation, in eV", "methods_and_checks": ["A threshold is the least energy that an electron has to bring for the parts at rest, with no barrier or resonance calculated, and a negative one means that the step gives out energy. Single points in PySCF, in a triple-zeta basis with diffuse functions (quadruple zeta for CCSD(T)), on ωB97X-D3(BJ) structures, with a shared spin–orbit shift and, unless the value is vertical, zero-point energy. A member may never have been made. Each ion has the lowest form that any start reached. Other isomers weren't searched for, and may lie lower. The check that follows covers only the members that are marked as within it. On 16 measured thresholds of dissociative ionisation (of halomethanes, three hydrides and three carbonyls), ωB97M-V is off by a mean of 0.25 eV (2.1%), which passes the limit of 3% that was set beforehand, as do its trends."], "members": [{"member": "e⁻ + TiCl3(NC4H8) → TiCl2(NC4H8)⁺ + Cl + 2 e⁻", "ωB97M-V": 11.57, "PBE0-D3(BJ)": 11.54, "r²SCAN-D4": 11.59, "B2GP-PLYP-D3(BJ)": 11.52}, {"member": "e⁻ + ZrCl3(NC4H8) → ZrCl2(NC4H8)⁺ + Cl + 2 e⁻", "ωB97M-V": 11.71, "PBE0-D3(BJ)": 11.62, "r²SCAN-D4": 11.65, "B2GP-PLYP-D3(BJ)": 11.67}, {"member": "e⁻ + HfCl3(NC4H8) → HfCl2(NC4H8)⁺ + Cl + 2 e⁻", "ωB97M-V": 12.02, "PBE0-D3(BJ)": 11.92, "r²SCAN-D4": 12.01, "B2GP-PLYP-D3(BJ)": 11.98}, {"member": "e⁻ + GeCl3(NC4H8) → GeCl2(NC4H8)⁺ + Cl + 2 e⁻", "ωB97M-V": 11.01, "PBE0-D3(BJ)": 10.95, "r²SCAN-D4": 10.95, "B2GP-PLYP-D3(BJ)": 10.9}, {"member": "e⁻ + SnCl3(NC4H8) → SnCl2(NC4H8)⁺ (rearranged) + Cl + 2 e⁻", "note": "SnCl2(NC4H8)⁺ has 1 new Cl–N contact at a bonding distance (1.76 Å). So this value isn't comparable with an intact ion's.", "ωB97M-V": 11.04, "PBE0-D3(BJ)": 11.01, "r²SCAN-D4": 11.09, "B2GP-PLYP-D3(BJ)": 10.94}], "agreement": {"margin": 0.05, "all methods": {"on_each_member's_sign": {"agree": 5, "disagree": 0}, "on_each_pair's_order": {"agree": 9, "disagree": 0, "too_close_to_tell": 1}}, "PBE0-D3(BJ) against ωB97M-V": {"on_each_member's_sign": {"agree": 5, "disagree": 0}, "on_each_pair's_order": {"agree": 9, "disagree": 0, "too_close_to_tell": 1}, "mean_difference": -0.062, "mean_absolute_difference_as_percent_of_the_mean_size": 0.5, "mean_absolute_difference_in_changes_between_members_as_percent_of_their_mean_size": 7.4}, "r²SCAN-D4 against ωB97M-V": {"on_each_member's_sign": {"agree": 5, "disagree": 0}, "on_each_pair's_order": {"agree": 9, "disagree": 0, "too_close_to_tell": 1}, "mean_difference": -0.012, "mean_absolute_difference_as_percent_of_the_mean_size": 0.3, "mean_absolute_difference_in_changes_between_members_as_percent_of_their_mean_size": 11.2}, "B2GP-PLYP-D3(BJ) against ωB97M-V": {"on_each_member's_sign": {"agree": 5, "disagree": 0}, "on_each_pair's_order": {"agree": 9, "disagree": 0, "too_close_to_tell": 1}, "mean_difference": -0.068, "mean_absolute_difference_as_percent_of_the_mean_size": 0.6, "mean_absolute_difference_in_changes_between_members_as_percent_of_their_mean_size": 7.4}}}, {"quantity": "the threshold at 0 K of dissociative attachment, with the electron on what remains, in eV", "methods_and_checks": ["A threshold is the least energy that an electron has to bring for the parts at rest, with no barrier or resonance calculated, and a negative one means that the step gives out energy. Single points in PySCF, in a triple-zeta basis with diffuse functions (quadruple zeta for CCSD(T)), on ωB97X-D3(BJ) structures, with a shared spin–orbit shift and, unless the value is vertical, zero-point energy. A member may never have been made. Each ion has the lowest form that any start reached. Other isomers weren't searched for, and may lie lower. Thresholds of attachment aren't checked against measurements."], "members": [{"member": "e⁻ + TiCl3(NC4H8) → TiCl2(NC4H8)⁻ + Cl", "ωB97M-V": 2.7, "PBE0-D3(BJ)": 2.92, "r²SCAN-D4": 3.37, "B2GP-PLYP-D3(BJ)": 3.29}, {"member": "e⁻ + ZrCl3(NC4H8) → ZrCl2(NC4H8)⁻ + Cl", "ωB97M-V": 4.19, "PBE0-D3(BJ)": 4.32, "r²SCAN-D4": 4.41, "B2GP-PLYP-D3(BJ)": 4.29}, {"member": "e⁻ + HfCl3(NC4H8) → HfCl2(NC4H8)⁻ + Cl", "ωB97M-V": 4.49, "PBE0-D3(BJ)": 4.55, "r²SCAN-D4": 4.66, "B2GP-PLYP-D3(BJ)": 4.51}, {"member": "e⁻ + GeCl3(NC4H8) → GeCl2(NC4H8)⁻ + Cl", "ωB97M-V": 0.71, "PBE0-D3(BJ)": 0.81, "r²SCAN-D4": 0.79, "B2GP-PLYP-D3(BJ)": 0.78}, {"member": "e⁻ + SnCl3(NC4H8) → SnCl2(NC4H8)⁻ + Cl", "ωB97M-V": 0.16, "PBE0-D3(BJ)": 0.21, "r²SCAN-D4": 0.2, "B2GP-PLYP-D3(BJ)": 0.1}], "agreement": {"margin": 0.05, "all methods": {"on_each_member's_sign": {"agree": 5, "disagree": 0}, "on_each_pair's_order": {"agree": 10, "disagree": 0}}, "PBE0-D3(BJ) against ωB97M-V": {"on_each_member's_sign": {"agree": 5, "disagree": 0}, "on_each_pair's_order": {"agree": 10, "disagree": 0}, "mean_difference": 0.112, "mean_absolute_difference_as_percent_of_the_mean_size": 4.6, "mean_absolute_difference_in_changes_between_members_as_percent_of_their_mean_size": 3.4}, "r²SCAN-D4 against ωB97M-V": {"on_each_member's_sign": {"agree": 5, "disagree": 0}, "on_each_pair's_order": {"agree": 10, "disagree": 0}, "mean_difference": 0.236, "mean_absolute_difference_as_percent_of_the_mean_size": 9.6, "mean_absolute_difference_in_changes_between_members_as_percent_of_their_mean_size": 11.5}, "B2GP-PLYP-D3(BJ) against ωB97M-V": {"on_each_member's_sign": {"agree": 5, "disagree": 0}, "on_each_pair's_order": {"agree": 10, "disagree": 0}, "mean_difference": 0.144, "mean_absolute_difference_as_percent_of_the_mean_size": 6.9, "mean_absolute_difference_in_changes_between_members_as_percent_of_their_mean_size": 11.4}}}]}